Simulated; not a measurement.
{"formula": "La2IrPdP2", "space_group": "P-6m2", "property": "optical response and colour of a metal", "method": {"name": "r²SCAN", "program": "dft", "known_error": "In our tests on 21 metals, its reflectance near 633 nm missed the measured one by 4 percentage points in the median, but by 19 to 28 in copper, TiN and AuAl₂, and in an earlier test by 38 in VN."}, "notes": ["The spectrum is that of independent particles, without local fields or spin–orbit coupling. The free electrons' damping isn't calculated, but taken as 0.1 eV. The transitions between bands are smeared by 0.1 eV, and their lifetimes, which would smooth peaks and dips, are left out.", "A reflectance is a flat surface's at normal incidence, and the colour is that of its mirror reflection in daylight. They and ε are means over polarisations. The film is free-standing and has that mean ε, and the sunlight is AM1.5G. The sphere is far smaller than the wavelength, and a value for a range is a mean over photon energy. The dip is the lowest clear local minimum from 390 to 750 nm, and its place is only rough.", "r²SCAN misplaces the f levels of La, so the transitions from or to them are unreliable.", "The lowest plasmon is taken as the first energy at which ε₁ rises through zero with an ε₂ under 2, or under 5 if that zero is sharp. The strongest peak of energy loss can lie far higher. Over 8 eV ε₁ often grazes zero, so the plasmon can be many eV wide, and another zero could have counted. Its energy hasn't been tested against measurement."], "values": {"unscreened_plasma_energy_of_free_electrons_eV": 3.46, "least_unscreened_plasma_energy_over_polarisations_eV": 1.17, "polarisation_of_plasmon_and_onset": "across c", "lowest_plasmon_eV": 14.49, "interband_onset_eV": null, "reflectance_percent": {"450 nm": 39, "550 nm": 34, "633 nm": 41, "650 nm": 41}, "permittivity_at_633_nm": {"ε1": 2.0, "ε2": 10}, "dip_in_reflectance": {"wavelength_nm": 520, "reflectance_percent": 27}, "interband_ε2": {"0.5 eV": 47, "0.75 eV": 27, "1 eV": 24, "1.25 eV": 19, "1.5 eV": 13, "2 eV": 10, "3 eV": 15, "5 eV": 8.2}, "colour_CIELAB": {"L*": 65, "a*": 13, "b*": -4, "C*": 14}, "sunlight_absorbed_by_an_opaque_piece_percent": 51, "daylight_through_a_10_nm_film_percent": 47, "width_of_hyperbolic_range_eV": 0.02, "absorption_of_a_small_sphere_in_water_um2_per_um3": {"400 to 700 nm": 15, "700 to 1350 nm": 8.1}, "mean_interband_ε2_from_800_to_2500_nm": 25}, "structure": {"cell": {"a": 4.175, "c": 8.342}, "sites": [["La", "2g", 0, 0, 0.2445], ["Ir", "1c", "1/3", "2/3", 0], ["Pd", "1f", "2/3", "1/3", 0.5], ["P", "1d", "1/3", "2/3", 0.5], ["P", "1e", "2/3", "1/3", 0]], "relaxed_in": "r²SCAN", "starting_structure": "a calculated one from the Open Quantum Materials Database"}, "ground_state": {"method": "r²SCAN", "program": "dft", "energy_above_hull_meV_per_atom": 34, "magnetic_order": "none"}, "notes_on_the_results": {"notes": ["The free electrons' plasma energy is 3.46 eV (4.2 across c and 1.2 along c). The plasmon is given for light polarised across c, where the crystal conducts best. That polarisation's ε₁ first rises through zero at 1.91 eV, but with an ε₂ of 10 that is too damped to count as a plasmon. The lowest zero that is sharp, or has little loss, is the plasmon at 14.49 eV.", "Up to 8 eV, the mean ε₂ of the transitions between bands has local peaks of 14 at 3.0 eV and 8.6 at 5.1 eV. For light polarised across c, the ε₂ of the transitions between bands is already over 1 at 0.3 eV, the lowest energy that is looked at, so no onset is given. A clear window, in which it stays under 1 just above the plasmon, is looked for only where the plasmon lies under 5 eV.", "At 633 nm, depending on the polarisation, it reflects 42% across c and 39% along c, a contrast of 4 points by the unrounded values.", "Between 0.5 and 5 eV, a small sphere of it in water absorbs with its most prominent peak at 2.24 eV, where its cross-section for each volume is 21 μm² per μm³ and ε is 0.70 + 7.0i for the polarisation that absorbs most. By 5 eV that cross-section has risen further, to 42. The sphere's plasmon needs ε₁ near −3.5 and a small ε₂.", "From 6.49 eV to 7.76 eV, ε₁ is negative for one polarisation and positive for another, and that is the widest of several such stretches. But to count as hyperbolic it has to be larger in size than ε₂ in both, and no such range is 0.05 eV wide. Within that stretch it comes nearest at 7.44 eV, where ε is −0.91 + 6.6i across c and 1.4 + 7.2i along c."]}, "run_times": {"this_property": ["r²SCAN single point with independent-particle optics (6 atoms, 726 k-points, 105 bands, k·p interpolation between the k-points): 86 s on 4 vCPUs (Intel Xeon)."]}}